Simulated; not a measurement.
{"material": "amorphous SiO₂/largely crystalline HfO₂ with an oxide layer of 50% Eu and 50% La", "family": "dipole layers between amorphous silica and largely crystalline hafnia", "design": {"dopant": "La", "codopant": "Eu", "share": 50}, "added_cations_1e14_per_cm2": {"Eu": 3.63, "La": 3.63}, "method": "Learned potentials made this structure. NEP89 quenched the two films, and PET-MAD relaxed them, and then, with every mass set to 25 u, melted the middle of the stack at 5000 K, held it at 3200 K for 4.5 ps, cooled it to 1400 K in 9 ps and then to 100 K, and relaxed it. r²SCAN in VASP at 420 eV (PAW, Γ point, dipole correction) then relaxed it for up to 12 steps, towards 0.12 eV/Å. Atoms tagged 0 stayed where the potentials put them, and those tagged 2 moved as one body. A threshold shift is the vacuum step of a blank, which is the same stack with a layer of HfO₂, less this stack's. The learned potential is poor for open 4f shells, so it melted Y in place of Eu, and only the DFT relaxation tells the two apart. There Eu is trivalent, with its 4f electrons held in the core, so their levels are left out of the gap. Our DFT code has no PAW file of Eu, Gd or Yb with 4f in the core, so VASP calculated these cells. The undoped ones are our DFT code's.", "check_against_measurements": "This method missed its check: for six elements, differences between mean shifts were 0.32 V off, where 0.25 was allowed and predicting no change gives 0.44. That supports a large change's direction, and not its size. The other quantities are unchecked. No measured shift was compared for Eu.", "limits": "There is no silicon channel, gate metal or fixed charge, and the layer was put at the interface by hand. The potentials have no explicit long-range electrostatics. PET-MAD's energies favour large dipoles more than r²SCAN's do, so it probably exaggerates differences between layers. The slab's free faces can set its gap. The melt's height is fixed by an assumed volume for each oxide, which the added thickness mostly repeats.", "note": "This is one small glass. Its step scatters from glass to glass by 0.6 to 1.2 V, depending on the layer, so only the mean of many is a prediction. A state's shares are of its weight inside VASP's PAW spheres, and another division would give other shares.", "zero_of_the_shifts": "The blank only adds HfO₂ to HfO₂, which should shift nothing, yet its vacuum step lies 0.26 ± 0.05 V from that of the stack with no layer, for an unknown cause. So the zero of these shifts is unsure by about that much, and those from the blank were mostly more negative than the measured ones.", "threshold_shift_of_all_cells_V": {"mean": -0.536, "standard_error": 0.068, "cells": 127, "mean_from_the_stack_with_no_layer": -0.275}, "r2SCAN": {"vacuum_step_hafnia_less_silica_eV": -0.958, "slab_gap_eV": 4.453, "highest_filled_state_shares": {"Si": 0.0, "O": 0.9, "Hf": 0.06, "La": 0.01, "Eu": 0.03}, "lowest_empty_state_shares": {"Si": 0.0, "O": 0.14, "Hf": 0.85, "La": 0.01, "Eu": 0.0}, "threshold_shift_V": -0.875, "largest_force_left_eV_per_angstrom": 0.366, "dopants": {"Eu": {"effective_coordination_number": 5.43, "oxygen_bond_angstrom": 2.33, "share_of_its_oxygens_on_Si": 0.45, "share_of_its_oxygens_on_Hf": 0.6}, "La": {"effective_coordination_number": 6.04, "oxygen_bond_angstrom": 2.456, "share_of_its_oxygens_on_Si": 0.59, "share_of_its_oxygens_on_Hf": 0.41}}, "Si_O_Si_bridges": 41, "oxygens_on_one_Si": 14, "O_O_bonds": 0}, "structure_from_the_learned_potentials": {"cell_angstrom": [10.5, 10.5, 30.0], "elements": "Si O O O O Si O Si O O O O O O O O Si O O O O Si Si O Si Si Si Si O O O O O O O O O Si O O O Si Si O O O Si O Si Si Si Si O O Si O O O O O O O Si Si O O Si Si O Si O O Hf O O O Hf O O Hf O Hf Hf Hf O O O Hf Hf Hf O O O O O O O O O O O Hf O Hf Hf O O O Hf Hf O Hf O Hf O O O O O Hf Hf O O O O O Hf O O O O Hf Hf O Hf O O O O O O O Hf Hf La La O O O Eu O La Eu La O Eu O O Eu O O O O O", "tags": "11111001100110100000000001110111011111111100100110011011011010110000000121211111112121121212121212212222112111111121222221222111221221112222122211111111111111111111", "positions_angstrom": [[9.756, 8.473, 13.834], [6.516, 3.296, 13.777], [10.494, 3.561, 14.122], [10.231, 5.629, 11.956], [4.171, 0.12, 10.709], [8.188, 0.898, 7.093], [1.486, 5.811, 5.444], [1.962, 1.921, 16.018], [1.871, 4.094, 12.259], [5.612, 6.841, 7.441], [10.018, 4.666, 8.704], [8.904, 2.902, 11.767], [0.817, 1.83, 12.287], [2.063, 1.444, 8.064], [9.045, 8.858, 10.352], [3.98, 1.221, 6.116], [5.26, 0.381, 6.686], [0.76, 6.857, 7.76], [5.217, 0.581, 8.287], [10.128, 4.132, 6.197], [8.543, 2.496, 7.42], [6.962, 6.324, 8.24], [1.515, 7.2, 6.354], [6.756, 0.891, 6.281], [4.861, 9.972, 9.395], [1.27, 5.516, 11.665], [10.052, 1.927, 11.245], [1.317, 2.997, 13.283], [9.312, 0.175, 6.119], [2.268, 2.5, 14.499], [4.478, 6.363, 11.29], [2.221, 6.531, 12.547], [3.102, 7.544, 6.567], [0.105, 8.765, 12.446], [5.847, 10.313, 12.855], [8.883, 7.137, 13.9], [6.317, 9.414, 10.008], [4.417, 0.459, 12.319], [1.039, 10.126, 10.317], [0.057, 1.85, 9.677], [6.462, 5.612, 9.57], [5.223, 3.553, 12.844], [1.259, 4.335, 6.158], [4.125, 8.691, 8.702], [1.568, 5.662, 10.059], [7.865, 5.227, 7.374], [2.407, 1.551, 6.434], [6.905, 6.423, 12.125], [9.779, 2.924, 15.479], [0.943, 5.465, 8.581], [9.067, 4.085, 7.453], [7.788, 9.135, 9.371], [4.534, 2.105, 12.513], [0.387, 9.993, 7.984], [10.221, 9.613, 11.145], [3.21, 10.393, 13.19], [1.448, 0.438, 5.738], [5.822, 4.09, 11.426], [4.296, 4.82, 13.42], [7.754, 7.709, 8.672], [9.36, 0.459, 11.57], [8.077, 10.421, 8.438], [5.931, 5.67, 11.074], [3.819, 6.32, 12.798], [0.643, 8.482, 5.801], [5.111, 9.277, 6.362], [0.287, 9.986, 6.36], [4.492, 8.036, 7.245], [2.027, 2.975, 5.7], [0.948, 0.635, 8.985], [1.867, 4.512, 7.661], [8.676, 3.914, 15.99], [8.534, 9.759, 23.017], [8.537, 9.583, 14.027], [4.654, 9.752, 24.503], [6.382, 1.025, 19.102], [10.235, 1.068, 20.426], [6.21, 8.167, 18.725], [3.628, 8.14, 18.851], [4.841, 4.598, 20.46], [9.131, 0.668, 18.714], [4.895, 7.969, 20.426], [0.7, 0.997, 24.114], [2.248, 9.732, 19.223], [7.419, 1.01, 22.734], [8.774, 6.312, 20.906], [0.979, 8.304, 18.564], [5.951, 1.005, 24.128], [7.553, 6.342, 19.104], [3.292, 6.243, 23.023], [0.851, 9.739, 20.699], [1.845, 9.745, 24.542], [6.083, 6.262, 20.505], [4.654, 6.246, 24.505], [0.77, 6.326, 20.433], [1.846, 6.242, 24.542], [0.473, 2.478, 16.502], [7.099, 6.258, 24.556], [1.849, 2.743, 24.541], [8.878, 2.719, 20.744], [4.704, 4.502, 22.54], [0.702, 7.995, 24.118], [4.7, 1.0, 22.542], [0.701, 4.495, 24.117], [10.162, 4.545, 20.366], [3.562, 6.292, 20.84], [4.657, 2.754, 24.497], [3.917, 0.547, 18.7], [5.428, 0.491, 17.215], [10.194, 8.015, 20.377], [1.829, 0.312, 16.015], [4.898, 0.817, 20.459], [6.11, 3.749, 19.265], [2.228, 2.856, 19.124], [9.947, 1.009, 22.53], [3.594, 4.478, 18.878], [9.951, 8.004, 22.535], [4.704, 7.994, 22.545], [9.904, 9.758, 24.488], [5.95, 4.505, 24.13], [8.537, 6.258, 23.023], [3.698, 6.259, 16.768], [7.422, 8.006, 22.737], [7.1, 2.756, 24.55], [7.096, 9.756, 24.547], [8.809, 9.791, 20.89], [5.224, 7.55, 16.932], [3.532, 9.76, 20.897], [2.173, 0.995, 22.726], [9.905, 6.253, 24.496], [0.396, 8.683, 14.989], [8.535, 2.759, 23.019], [3.29, 9.746, 23.024], [6.088, 9.66, 20.752], [7.561, 9.765, 19.246], [0.912, 2.786, 20.694], [9.948, 4.507, 22.534], [2.177, 7.993, 22.733], [7.422, 4.512, 22.739], [2.173, 4.494, 22.728], [3.758, 2.66, 20.753], [9.907, 2.755, 24.49], [5.953, 8.002, 24.132], [3.29, 2.746, 23.019], [7.677, 1.247, 13.279], [7.866, 2.827, 18.152], [6.437, 7.476, 15.469], [4.269, 7.567, 13.713], [4.448, 9.444, 16.252], [2.251, 6.334, 18.749], [2.98, 2.627, 17.062], [9.791, 10.172, 16.523], [2.734, 9.113, 14.723], [8.529, 4.98, 13.231], [8.758, 8.033, 18.87], [6.636, 8.16, 13.556], [9.127, 1.463, 15.137], [6.283, 5.795, 17.594], [4.783, 4.25, 17.038], [5.837, 2.294, 16.633], [8.832, 4.819, 18.84], [7.252, 10.148, 17.138], [1.293, 1.02, 18.887], [1.015, 4.371, 18.747]]}, "structure_after_r2SCAN": {"cell_angstrom": [10.5, 10.5, 30.0], "elements": "Si O O O O Si O Si O O O O O O O O Si O O O O Si Si O Si Si Si Si O O O O O O O O O Si O O O Si Si O O O Si O Si Si Si Si O O Si O O O O O O O Si Si O O Si Si O Si O O Hf O O O Hf O O Hf O Hf Hf Hf O O O Hf Hf Hf O O O O O O O O O O O Hf O Hf Hf O O O Hf Hf O Hf O Hf O O O O O Hf Hf O O O O O Hf O O O O Hf Hf O Hf O O O O O O O Hf Hf La La O O O Eu O La Eu La O Eu O O Eu O O O O O", "tags": "11111001100110100000000001110111011111111100100110011011011010110000000121211111112121121212121212212222112111111121222221222111221221112222122211111111111111111111", "positions_angstrom": [[9.782, 8.506, 13.788], [6.531, 3.338, 13.641], [10.58, 3.635, 13.96], [10.298, 5.63, 11.91], [4.171, 0.157, 10.682], [8.188, 0.898, 7.093], [1.486, 5.811, 5.444], [2.002, 2.013, 15.894], [1.995, 4.122, 12.138], [5.612, 6.841, 7.441], [10.018, 4.666, 8.704], [8.877, 2.924, 11.698], [0.839, 1.893, 12.137], [2.063, 1.444, 8.064], [9.032, 8.87, 10.378], [3.98, 1.221, 6.116], [5.26, 0.381, 6.686], [0.76, 6.857, 7.76], [5.217, 0.581, 8.287], [10.128, 4.132, 6.197], [8.543, 2.496, 7.42], [6.962, 6.324, 8.24], [1.515, 7.2, 6.354], [6.756, 0.891, 6.281], [4.861, 9.972, 9.395], [1.334, 5.547, 11.623], [10.026, 1.956, 11.17], [1.383, 3.029, 13.133], [9.312, 0.175, 6.119], [2.305, 2.485, 14.342], [4.418, 6.33, 11.234], [2.234, 6.549, 12.583], [3.102, 7.544, 6.567], [0.162, 8.807, 12.426], [5.847, 10.383, 12.799], [8.863, 7.208, 13.713], [6.315, 9.4, 10.006], [4.378, 0.467, 12.301], [1.056, 10.139, 10.307], [0.007, 1.839, 9.602], [6.441, 5.582, 9.538], [5.175, 3.539, 12.789], [1.259, 4.335, 6.158], [4.125, 8.691, 8.702], [1.614, 5.72, 10.023], [7.865, 5.227, 7.374], [2.407, 1.551, 6.434], [6.83, 6.304, 12.089], [9.857, 3.052, 15.336], [0.943, 5.465, 8.581], [9.067, 4.085, 7.453], [7.791, 9.135, 9.371], [4.437, 2.104, 12.564], [0.387, 9.993, 7.984], [10.235, 9.638, 11.131], [3.174, 10.329, 13.121], [1.448, 0.438, 5.738], [5.61, 4.029, 11.306], [4.323, 4.842, 13.479], [7.754, 7.709, 8.672], [9.374, 0.485, 11.544], [8.077, 10.421, 8.438], [5.853, 5.602, 11.013], [3.84, 6.336, 12.771], [0.643, 8.482, 5.801], [5.111, 9.277, 6.362], [0.287, 9.986, 6.36], [4.492, 8.036, 7.245], [2.027, 2.975, 5.7], [0.948, 0.635, 8.985], [1.867, 4.512, 7.661], [8.764, 4.107, 15.75], [8.644, 10.099, 22.711], [8.618, 9.66, 14.022], [4.763, 10.092, 24.197], [6.482, 1.258, 18.781], [10.366, 1.411, 20.154], [6.365, 8.421, 18.524], [3.788, 8.497, 18.576], [4.977, 4.895, 20.158], [9.212, 0.981, 18.481], [5.003, 8.29, 20.18], [0.809, 1.338, 23.808], [2.377, 10.091, 18.964], [7.529, 1.35, 22.428], [8.842, 6.682, 20.609], [1.089, 8.669, 18.306], [6.06, 1.345, 23.822], [7.664, 6.682, 18.885], [3.401, 6.583, 22.717], [0.966, 10.068, 20.429], [1.954, 10.085, 24.236], [6.181, 6.565, 20.262], [4.763, 6.587, 24.199], [0.818, 6.658, 20.172], [1.956, 6.583, 24.236], [0.55, 2.659, 16.363], [7.208, 6.599, 24.25], [1.958, 3.084, 24.235], [9.02, 3.038, 20.46], [4.813, 4.843, 22.234], [0.811, 8.336, 23.813], [4.809, 1.34, 22.236], [0.81, 4.836, 23.812], [10.266, 4.855, 20.076], [3.654, 6.646, 20.544], [4.766, 3.095, 24.191], [4.033, 0.886, 18.44], [5.522, 0.772, 16.972], [10.306, 8.376, 20.095], [1.875, 0.403, 16.005], [5.026, 1.223, 20.178], [6.303, 3.664, 19.605], [2.355, 3.193, 18.884], [10.056, 1.35, 22.224], [3.768, 4.726, 18.522], [10.06, 8.344, 22.229], [4.813, 8.335, 22.239], [10.013, 10.099, 24.182], [6.06, 4.845, 23.824], [8.646, 6.599, 22.717], [3.668, 6.7, 16.42], [7.531, 8.347, 22.431], [7.209, 3.096, 24.244], [7.206, 10.097, 24.241], [8.915, 10.091, 20.614], [5.281, 7.817, 16.823], [3.653, 10.131, 20.615], [2.282, 1.335, 22.42], [10.015, 6.594, 24.19], [0.395, 8.65, 14.961], [8.644, 3.1, 22.713], [3.399, 10.086, 22.718], [6.172, 10.007, 20.472], [7.649, 10.069, 19.02], [1.008, 3.141, 20.417], [10.058, 4.847, 22.228], [2.287, 8.334, 22.427], [7.531, 4.852, 22.433], [2.283, 4.835, 22.422], [3.764, 2.992, 20.501], [10.017, 3.095, 24.184], [6.062, 8.343, 23.826], [3.399, 3.087, 22.714], [7.694, 1.284, 13.23], [7.86, 3.137, 18.011], [6.558, 7.571, 15.444], [4.36, 7.587, 13.622], [4.601, 9.659, 16.071], [2.345, 6.647, 18.503], [3.037, 2.843, 16.826], [9.814, 10.235, 16.429], [2.764, 9.038, 14.738], [8.557, 5.009, 13.151], [8.892, 8.386, 18.564], [6.652, 8.192, 13.436], [9.193, 1.599, 15.028], [6.182, 5.9, 17.594], [4.684, 4.572, 16.427], [5.876, 2.596, 16.432], [8.89, 5.132, 18.591], [7.327, 10.387, 16.888], [1.424, 1.362, 18.689], [1.121, 4.69, 18.48]]}, "run_times": ["melt and quench of 2 cells with the learned potential PET-MAD, 64 runs (164 atoms): 2,066 to 4,894 s each on 4 vCPUs (AMD EPYC, Intel Xeon).", "r²SCAN relaxation in VASP, 127 runs (164 atoms): 2,316 to 6,812 s each on 16 vCPUs (AMD EPYC, Intel Xeon).", "HSE06 single point in VASP, 4 runs (164 atoms): 1,960 to 2,099 s each on 16 vCPUs (AMD EPYC)."]}